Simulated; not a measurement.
{"formula": "Bi4CoS7", "space_group": "C2/m", "property": "electric field gradients and quadrupole couplings", "method": {"name": "r²SCAN", "program": "dft", "known_error": "In our tests on 74 crystals, none a known magnet or with a U, 83 quadrupole couplings lay typically 10% from the measured ones, but small ones can be far off, and in four salts with nearly degenerate d orbitals Fe's Mössbauer splittings were mostly 1.6 to 3 times too large."}, "notes": ["The gradients are for atoms at rest. Vzz is the tensor's principal value of largest size. A coupling is the size of eQVzz/h, for the isotope's tabulated quadrupole moment Q (Stone, IAEA, INDC(NDS)-0833, 2021, and for Bi arXiv:2503.19488). A site's number counts its element's sites in the structure's order. The gradients are calculated with harder PAW data than usual, which can change the gradients at elements other than Bi by about a tenth.", "Spin–orbit coupling is left out, which can move the gradients at and beside Bi. In our tests it moved some heavy elements' by next to nothing, and Bi's in Bi₂Se₃ by over half.", "The gradients are those of the magnetic state, whose order, uneven filling of the orbitals or slight distortion can give a site a gradient or an asymmetry that the structure's symmetry forbids. Where it makes a site's atoms differ, the largest is given. An NQR line leaves out the hyperfine field of that order, which would split it.", "The remaining notes are on the crystal's structure and ground state.", "The ground state's two gaps alone don't show whether spin–orbit coupling has inverted the bands.", "r²SCAN's large moments can open a gap in a chalcogenide or pnictide of Fe, Co or Ni that is really a metal, as FeSe is, though a real gap may also be over twice as wide.", "r²SCAN can choose the wrong magnetic order, or give one to a crystal that really has none."], "values": {"sites": {"Bi1": {"Vzz_1e21_V_per_m2": 5.27, "asymmetry": 0.1, "Vzz_axis": "at 23° to its shortest bond (to S)", "isotope": "209Bi", "quadrupole_coupling_size_MHz": 53.8, "highest_NQR_line_MHz": 8.95}, "Bi2": {"Vzz_1e21_V_per_m2": -34.0, "asymmetry": 0.13, "Vzz_axis": "at 18° to its shortest bond (to S)", "isotope": "209Bi", "quadrupole_coupling_size_MHz": 347, "highest_NQR_line_MHz": 57.8}, "Co": {"Vzz_1e21_V_per_m2": 10.4, "asymmetry": 0.35, "isotope": "59Co", "quadrupole_coupling_size_MHz": 106, "highest_NQR_line_MHz": 22.4}, "S1": {"Vzz_1e21_V_per_m2": -11.5, "asymmetry": 0.01, "isotope": "33S", "quadrupole_coupling_size_MHz": 19.3, "highest_NQR_line_MHz": 9.65}, "S2": {"Vzz_1e21_V_per_m2": -3.86, "asymmetry": 0.11, "isotope": "33S", "quadrupole_coupling_size_MHz": 6.47, "highest_NQR_line_MHz": 3.24}, "S3": {"Vzz_1e21_V_per_m2": 1.55, "asymmetry": 0.79, "isotope": "33S", "quadrupole_coupling_size_MHz": 2.6, "highest_NQR_line_MHz": 1.43}, "S4": {"Vzz_1e21_V_per_m2": 4.81, "asymmetry": 0.13, "isotope": "33S", "quadrupole_coupling_size_MHz": 8.08, "highest_NQR_line_MHz": 4.05}}}, "structure": {"cell": {"a": 12.672, "b": 3.971, "c": 11.954, "beta": 104.19}, "sites": [["Bi", "4i", 0.1202, 0, 0.422], ["Bi", "4i", 0.3199, 0, 0.1579], ["Co", "2a", 0, 0, 0], ["S", "2d", 0, 0.5, 0.5], ["S", "4i", 0.0291, 0, 0.8125], ["S", "4i", 0.2517, 0, 0.6389], ["S", "4i", 0.3561, 0, 0.9522]], "relaxed_in": "r²SCAN", "starting_structure": "a guess, made by putting other elements into another crystal's structure, and relaxing or resizing it with learned potentials"}, "ground_state": {"method": "r²SCAN", "program": "dft", "energy_above_hull_meV_per_atom": 47, "magnetic_order": "antiferromagnetic"}, "run_times": {"this_property": ["r²SCAN single point with electric field gradients (24 atoms, 80 k-points, spin-polarised, 800 eV cutoff): 3.9 min on 16 vCPUs (AMD EPYC).", "r²SCAN single point (24 atoms, 80 k-points, spin-polarised): 82 s on 16 vCPUs (AMD EPYC).", "Together these used 85 vCPU-minutes."]}}